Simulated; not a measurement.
{"formula": "Ba2MnN3", "space_group": "Cmce", "property": "electric field gradients and quadrupole couplings", "method": {"name": "r²SCAN", "program": "dft", "known_error": "In our tests on 74 crystals, none a known magnet or with a U, 83 quadrupole couplings lay typically 10% from the measured ones, but small ones can be far off, and in four salts with nearly degenerate d orbitals Fe's Mössbauer splittings were mostly 1.6 to 3 times too large."}, "notes": ["The gradients are for atoms at rest. Vzz is the tensor's principal value of largest size. A coupling is the size of eQVzz/h, for the isotope's tabulated quadrupole moment Q (Stone, IAEA, INDC(NDS)-0833, 2021). A site's number counts its element's sites in the structure's order.", "The gradients are those of the magnetic state, whose order, uneven filling of the orbitals or slight distortion can give a site a gradient or an asymmetry that the structure's symmetry forbids. Where it makes a site's atoms differ, the largest is given. An NQR line leaves out the hyperfine field of that order, which would split it.", "The remaining notes are on the crystal's structure and ground state.", "r²SCAN can choose the wrong magnetic order, or give one to a crystal that really has none."], "caution": "Some of these results are doubtful; see the notes after them.", "values": {"sites": {"Ba1": {"Vzz_1e21_V_per_m2": 8.73, "asymmetry": 0.71, "isotope": "137Ba", "quadrupole_coupling_size_MHz": 49.8, "highest_NQR_line_MHz": 26.9}, "Ba2": {"Vzz_1e21_V_per_m2": -9.38, "asymmetry": 1.0, "isotope": "137Ba", "quadrupole_coupling_size_MHz": 53.5, "highest_NQR_line_MHz": 30.9}, "Mn": {"Vzz_1e21_V_per_m2": 1.05, "asymmetry": 0.86, "Vzz_axis": "at 27° to its shortest bond (to N)", "isotope": "55Mn", "quadrupole_coupling_size_MHz": 8.4, "highest_NQR_line_MHz": 2.27}, "N1": {"Vzz_1e21_V_per_m2": 1.1, "asymmetry": 0.76, "isotope": "14N", "quadrupole_coupling_size_MHz": 0.543, "highest_NQR_line_MHz": 0.511}, "N2": {"Vzz_1e21_V_per_m2": 0.75, "asymmetry": 0.1, "isotope": "14N", "quadrupole_coupling_size_MHz": 0.373, "highest_NQR_line_MHz": 0.29}, "N3": {"Vzz_1e21_V_per_m2": 1.14, "asymmetry": 0.99, "isotope": "14N", "quadrupole_coupling_size_MHz": 0.563, "highest_NQR_line_MHz": 0.562}}}, "structure": {"cell": {"a": 5.773, "b": 11.524, "c": 12.835}, "sites": [["Ba", "8f", 0, 0.0592, 0.1442], ["Ba", "8f", 0, 0.141, 0.5793], ["Mn", "8f", 0, 0.2433, 0.3314], ["N", "8e", 0.25, 0.2718, 0.25], ["N", "8f", 0, 0.0963, 0.3649], ["N", "8f", 0, 0.1684, 0.9408]], "relaxed_in": "r²SCAN", "starting_structure": "a calculated one from the Alexandria database"}, "ground_state": {"method": "r²SCAN", "program": "dft", "energy_above_hull_meV_per_atom": 0, "magnetic_order": "antiferromagnetic"}, "notes_on_the_results": {"notes": ["By Löwdin's projections, Mn's d orbitals hold 5.41 electrons, and dxy + dx²−y² − (dxz + dyz)/2 − dz² is +0.03, with z along the axis of Vzz. These counts move charge from anions to cations, so they compare only between sites with like neighbours, and to about 0.03 electron. A positive imbalance makes Vzz more positive, but uneven p orbitals, which aren't counted, often outweigh it.", "Where the asymmetry is near 1, Vzz's sign and axis say little.", "The remaining notes are on the crystal's structure and ground state.", "Without a U, the gap in r²SCAN of a compound with moments on an open d shell can be several times too narrow."]}, "run_times": {"this_property": ["r²SCAN single point with electric field gradients (24 atoms, 120 k-points, spin-polarised): 79 s on 16 vCPUs (AMD EPYC).", "r²SCAN single point (24 atoms, 120 k-points, spin-polarised): 77 s on 16 vCPUs (AMD EPYC).", "Together these used 42 vCPU-minutes."]}}